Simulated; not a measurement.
{"formula": "Ba3Zr2S7", "space_group": "P4_2/mnm", "property": "the band gap in the modified Becke–Johnson potential, a semilocal stand-in for a hybrid", "method": {"name": "the mBJ potential, starting from the crystal as relaxed in r²SCAN+rVV10", "program": "VASP 6.6.1", "run_in": "mBJ", "in_general": "Tran and Blaha's potential (2009) is made for gaps. It is self-consistent on the ground state's structure and magnetic order, without spin–orbit coupling. In our tests against measured gaps, it erred by 0.2 eV without bias for 29 common s–p semiconductors, where r²SCAN was 0.55 too low. mBJ averaged 0.7 too low for wide-gap insulators, 0.4 for empty d shells and 1.3 for copper(I). Open d shells can be far off. VASP gives the potential and its levels, and our own scripts find the band edges.", "caveats": ["The authors of mBJ fitted its two parameters to the measured band gaps of 23 solids, and this crystal may have been among them."]}, "values": {"band_gap_in_mBJ_in_eV": 1.23, "excess_of_the_least_direct_gap_over_the_band_gap_in_mBJ_in_eV": 0.09}, "structure": {"cell": {"a": 7.094, "c": 25.373}, "sites": [["Ba", "4f", 0.2455, 0.2455, 0], ["Ba", "8j", 0.2624, 0.2624, 0.1813], ["Zr", "8j", 0.2506, 0.2506, 0.4002], ["S", "4e", 0, 0, 0.1111], ["S", "4e", 0, 0, 0.4176], ["S", "4g", 0.2087, 0.7913, 0], ["S", "8h", 0, 0.5, 0.0956], ["S", "8j", 0.2174, 0.2174, 0.3019]], "relaxed_in": "r²SCAN+rVV10", "starting_structure": "a measured one from the Crystallography Open Database"}, "notes_on_the_results": {"notes": ["Band gap in mBJ, by VASP, on the structure that r²SCAN+rVV10 gave: 1.23 eV, indirect, from M to Γ. The least direct gap is 1.32 eV, at Γ.", "The potential's strength c, which follows from the cell's mean of |∇ρ|/ρ, is 1.25. Becke and Johnson's own potential has c = 1.", "Band gap in r²SCAN+rVV10 itself, by our DFT code in the ground state: 1.09 eV, indirect, from M to Γ."]}, "run_times": {"this_calculation": ["VASP, mBJ ground state and band-edge search (48 atoms, 16 k-points): 72 min on 16 vCPUs (AMD EPYC)."]}}